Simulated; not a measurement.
{"formula": "Au4SnBi", "space_group": "F-43m", "property": "Bader charges", "method": {"name": "r²SCAN, with Bader's analysis of the density", "program": "our DFT code", "known_error": "In our tests on over 100 crystals, our DFT code's and VASP's mean charges of an element differed by 0.01 e in the median, and by about 0.3 e at most, in perchlorates, where our DFT code's match a calculation with all the electrons."}, "notes": ["A Bader charge is not an oxidation state: in a salt it's usually smaller, and in an alloy it also counts how the atoms share the space.", "Our own script averages the atoms' charges, and gives any maximum of the density on a bond between two like atoms of a non-metal or metalloid to those atoms.", "Electrons between the atoms, as in an electride, count as an atom's unless the density has a maximum there.", "The values leave out spin–orbit coupling."], "values": {"mean_charges_e": {"Au": -0.27, "Sn": 0.56, "Bi": 0.52}, "mean_basin_volumes_Å3": {"Au": 20.1, "Sn": 22.5, "Bi": 24.4}}, "structure": {"cell": {"a": 7.983}, "sites": [["Au", "16e", 0.625, 0.625, 0.625], ["Sn", "4a", 0, 0, 0], ["Bi", "4c", 0.25, 0.25, 0.25]], "relaxed_in": "r²SCAN", "starting_structure": "a calculated one from the Alexandria database"}, "ground_state": {"method": "r²SCAN", "program": "our DFT code", "energy_above_hull_meV_per_atom": 83, "magnetic_order": "none"}, "run_times": {"this_property": ["Our DFT code, r²SCAN single point with Bader charges (6 atoms, 9×9×9 k-mesh): 13 s on 4 vCPUs (AMD EPYC)."]}}